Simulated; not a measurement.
{"formula": "HfZrIr2", "space_group": "Cmcm", "property": "Bader charges", "method": {"name": "r²SCAN, with Bader's analysis of the density", "program": "our DFT code", "known_error": "In our tests on over 100 crystals, our DFT code's and VASP's mean charges of an element differed by 0.01 e in the median, and by about 0.3 e at most, in perchlorates, where our DFT code's match a calculation with all the electrons."}, "notes": ["Sites are numbered by element in the order of the structure's list, and are given only where an element's atoms differ by 0.05 e or more.", "A Bader charge is not an oxidation state: in a salt it's usually smaller, and in an alloy it also counts how the atoms share the space.", "Our own script averages the atoms' charges, and gives any maximum of the density on a bond between two like atoms of a non-metal or metalloid to those atoms.", "Electrons between the atoms, as in an electride, count as an atom's unless the density has a maximum there.", "The values leave out spin–orbit coupling."], "values": {"mean_charges_e": {"Hf": 1.8, "Zr": 1.77, "Ir": -1.78}, "charges_of_unlike_sites_e": {"Ir1": -2.01, "Ir2": -1.55}, "mean_basin_volumes_Å3": {"Hf": 13.4, "Zr": 11.8, "Ir": 23.5}}, "structure": {"cell": {"a": 3.389, "b": 19.729, "c": 4.328}, "sites": [["Hf", "4c", 0, 0.1957, 0.25], ["Zr", "4c", 0, 0.9384, 0.25], ["Ir", "4c", 0, 0.3316, 0.25], ["Ir", "4c", 0, 0.5568, 0.25]], "relaxed_in": "r²SCAN", "starting_structure": "a calculated one from the Open Quantum Materials Database"}, "ground_state": {"method": "r²SCAN", "program": "our DFT code", "energy_above_hull_meV_per_atom": 49, "magnetic_order": "none"}, "notes_on_the_results": {"notes": ["The remaining notes are on the crystal's structure and ground state.", "The crystal lies 49 meV per atom above another structure of this formula, one from OQMD in space group Cmcm too but with its atoms arranged differently."]}, "run_times": {"this_property": ["Our DFT code, r²SCAN single point with Bader charges (8 atoms, 640 k-points): 69 s on 4 vCPUs (Intel Xeon)."]}}